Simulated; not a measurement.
{"formula": "C12H16N4Na", "space_group": "C2/c", "property": "band gap and magnetic moments under pressure", "method": {"name": "r²SCAN+rVV10, from cells of slightly less and more volume with the shape and atoms relaxed, at 0 K", "program": "dft", "known_error": "In our tests of r²SCAN on nine mostly stiff crystals without moments, the gap's dE/d ln V was on average 1.0 eV from the measured one and its dE/dP 7 meV per GPa, though a soft crystal's error per GPa can be many times that, and those tests say nothing of a magnet's slopes."}, "notes": ["The remaining notes are on the crystal's structure and ground state.", "r²SCAN+rVV10 can choose the wrong magnetic order, or give one to a crystal that really has none."], "caution": "Some of these results are doubtful; see the notes after them.", "structure": {"cell": {"a": 13.438, "b": 9.57, "c": 10.215, "beta": 112.24}, "sites": [["Na", "4e", 0, 0.109, 0.25], ["C", "8f", 0.0035, 0.4435, 0.326], ["C", "8f", 0.1334, 0.1807, 0.7006], ["C", "8f", 0.141, 0.0076, 0.0683], ["C", "8f", 0.1885, 0.2638, 0.6408], ["C", "8f", 0.1971, 0.0655, 0.5028], ["C", "8f", 0.2223, 0.2094, 0.534], ["N", "8f", 0.0495, 0.3203, 0.1445], ["N", "8f", 0.1065, 0.0454, 0.6665], ["H", "8f", 0.029, 0.3111, 0.0386], ["H", "8f", 0.0302, 0.4575, 0.6548], ["H", "8f", 0.0881, 0.4406, 0.3974], ["H", "8f", 0.1087, 0.2241, 0.7822], ["H", "8f", 0.1308, 0.3313, 0.189], ["H", "8f", 0.1215, 0.1165, 0.041], ["H", "8f", 0.2069, 0.3703, 0.6782], ["H", "8f", 0.2199, 0.0114, 0.4253]], "relaxed_in": "r²SCAN+rVV10", "starting_structure": "a measured one from the Crystallography Open Database"}, "values": {"gap_slope_with_pressure_meV_per_GPa": -26.5, "gap_slope_with_log_volume_eV": 0.28, "least_direct_gap_slope_with_log_volume_eV": 0.35, "log_moment_slope_with_log_volume": null, "hydrostatic_bulk_modulus_GPa": 10.7}, "ground_state": {"method": "r²SCAN+rVV10", "program": "dft", "energy_above_hull_meV_per_atom": 154, "band_gap_eV": 0.27, "magnetic_order": "ferromagnetic", "kind_of_order_is_decided_in_this_method": false}, "notes_on_the_results": {"notes": ["With 1% less and more volume (steps of 0.01 in ln V), and the shape and atoms relaxed, in the same magnetic order, the pressure changes by +0.11 and −0.10 GPa, which is a bulk modulus of 10.7 GPa. Each 1% of volume changes a by 0.31%, b by 0.39% and c by 0.17%, and the angles too.", "The r²SCAN+rVV10 gap changes by −3 meV when squeezed and by +3 meV when stretched, so dE/d ln V is 0.28 eV and dE/dP is −26.5 meV per GPa.", "The least direct gap changes by −3 meV when squeezed and by +4 meV when stretched, so its dE/d ln V is 0.35 eV and its dE/dP is −32.7 meV per GPa.", "The moments are too weak for a slope, at 0.036 μB per atom. From the squeezed cell to the stretched one, the integral of the spin density's size is 0.036, 0.036 and 0.036 μB per atom.", "A slope of under 1 eV in the volume is within the method's error, so even its sign is unsure.", "The remaining notes are on the crystal's structure and ground state.", "Its volume ends 5% smaller than in the measured structure from which it began.", "The magnetic order is undecided, since a rougher run with opposed spins, which are slight within the atomic spheres, ended near or below parallel spins and wasn't followed up.", "In r²SCAN+rVV10, a gap as narrow as this crystal's is often half the real one, or less."]}, "run_times": {"this_property": ["r²SCAN+rVV10 relaxation in a fixed cell, 9 runs (66 atoms, 75 k-points, spin-polarised): from 30 s (1 step) to 2.0 min (10 steps) on 16 vCPUs, summing to 11 min.", "r²SCAN+rVV10 single point with band energies, 2 runs (66 atoms, 75 k-points, bands at 81 k-points, spin-polarised): 59 to 74 s each on 16 vCPUs (AMD EPYC).", "Together these used 3.4 vCPU-hours."]}}